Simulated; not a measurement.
{"step": "CH3NC(CH3)N* → CH3CNCH3* + N*", "face": "ScSi(010)", "about": "Part of a network of reactions for the thermal atomic layer deposition of ScSi on itself. The slab was cut from the crystal at rev-vdW-DF2's lattice (a = 3.975, b = 9.870, c = 3.658 Å), and is 7.6 Å thick, with its lowest 50% of atoms held and Sc and Si outermost. In rev-vdW-DF2 it had the lowest surface energy of 26 endings of 9 low-index faces that aren't polar, each in its smallest cell, at chemical potentials midway between those of the film's equilibria with its two neighbouring solids. In rev-vdW-DF2's tests of this slab with Cl, CO and an adatom, a finer k-mesh than the energies' moved an energy of adsorption by up to 0.01 eV (0.6%), a wider cell (where the site was the same) by 0.007 eV (0.3%), and more held layers by 0.02 eV (1.1%), where the percentages are of those energies' mean size. Its low work function can bring the program's warning of density in the vacuum, but 7.5 Å more vacuum moved the energies of HN(CH₃)₂, CH₃ and Br by at most 0.001 eV (0.1% of their binding).", "method": "Plane-wave PAW DFT in our DFT code. rev-vdW-DF2 made the structures and vibrations, from starts that learned potentials proposed, and r²SCAN+rVV10, optB88-vdW and RPBE are single points on those structures. optB88-vdW is close kin to rev-vdW-DF2, so their agreement shows little, and RPBE has no dispersion, so it binds large fragments too weakly. A star marks what is adsorbed. Each fragment is alone in its cell on a clean face, where a film that grows is crowded and rough. Energies are electronic, with no zero-point energy unless they say so. The slab is Sc32Si32, with its lowest 32 atoms held, in a cell of 1.16 nm² by 25 Å, with a dipole correction. Its k-mesh is 2×2 shifted for structures and 3×3 for energies, which are extrapolated from a Gaussian smearing of 0.2 eV. Each energy had a search for lower electronic states. rev-vdW-DF2's also tested for a magnet, and the other methods have spin only where it found one. Wavenumbers are with the slab held still, so by the reduced mass the stretch of a bond to one of its atoms is too low, by up to about half where that atom is much the lighter. Reactants and products are each at their lowest found, and apart, from runs that aren't among those timed here. Atoms count as bonded within 1.22 times the sum of their covalent radii plus 0.1 Å, and hollows of different stacking aren't told apart.", "search": "The learned potential PET-MAD began 18 scans and 40 guesses with the bonds half made, and refined the lowest, which it also tried at 24 other places. Another learned potential climbed from 32 copies of the lowest tops. DFT tried 3 of the lowest paths, and a lower one may exist. Moves between sites and conformers are taken to be faster than the step. One calculator jumped between all these structures, which is the likely cause of any warning on its trajectory's energy.", "known_errors": ["Against 15 barriers of small molecules on Ru, Rh, Ir and NiAl, derived from measurements (three are those of functionals that match molecular beams, one of them RPBE), the mean absolute error was 0.41 eV (46% of the mean size) in rev-vdW-DF2, 0.50 (55%) in r²SCAN+rVV10, 0.35 (39%) in optB88-vdW and 0.16 (18%) in RPBE. On average rev-vdW-DF2 put the 7 from the gas 0.56 eV (77%) too low, the 5 splittings on the surface 0.29 eV (31%) too low and the 3 recombinations 0.28 eV (22%) too high. In rev-vdW-DF2, 29 differences between them of over 0.2 eV (0.87 on average) were 58% off, and 86% had the right sign. So rev-vdW-DF2 missed our pass mark (0.2 eV and 25%, with differences under 50% off and 85% right in sign). RPBE met it. Trends between faces are barely tested. No measured case had a halogen, a precursor or a large ligand, or was on Mo or a silicide.", "A random 162 steps were searched again on PET-MAD alone, about three times as hard and from another seed. In rev-vdW-DF2 its top was over 0.1 eV lower (about 14% of a typical barrier) in 24, and that much higher in 11. Only 10 of the lower ones were converged saddles that lead to the products, and those were at most 0.5 eV lower.", "As a test of the program alone, VASP made r²SCAN+rVV10 single points on the same structures for 1099 steps of smaller fragments without spin. Its barriers differed from our DFT code's by a mean 0.004 eV (0.6% of their mean size), and by at most 0.03."], "outcome": "The top is a saddle that was converged on DFT's forces, with a negative curvature along its mode. DFT relaxations from its two sides gave the structures before and after it. Those could stop at 0.05 eV/Å, so either may be a shelf and no true minimum.", "top_above_the_reactants_eV": {"rev-vdW-DF2": 1.04, "r²SCAN+rVV10": 1.09, "optB88-vdW": 1.04, "RPBE": 1.46, "range": "0.42 eV, 36% of their mean size (0.05 eV without RPBE)"}, "reaction_energy_eV": {"rev-vdW-DF2": 0.52, "r²SCAN+rVV10": 0.6, "optB88-vdW": 0.5, "RPBE": 0.79, "range": "0.29 eV, 48% of their mean size (0.10 eV without RPBE)", "signs": "agree"}, "rates": {"about": "By transition-state theory, at kT/h over the highest in free energy of the top and the two sides, with no tunnelling, diffusion or count of equivalent paths. Where two fragments meet, a constant is per site, and is to be multiplied by both coverages. The adsorbate's atoms vibrate harmonically on a rigid slab, with imaginary modes and those under 50 cm⁻¹ raised to that, which understates the entropy of what is loosely bound.", "°C": [200, 300, 400], "forward": {"rev-vdW-DF2_zero_point_change_to_the_top_eV": -0.08, "rev-vdW-DF2_prefactor_over_the_top_at_300_°C_per_s": "6.1e+11", "log10_rate_constant_per_s": {"rev-vdW-DF2": [1.6, 3.4, 4.7], "r²SCAN+rVV10": [1.1, 3.0, 4.3], "optB88-vdW": [1.5, 3.3, 4.6], "RPBE": [-2.9, -0.3, 1.5], "range": [4.5, 3.7, 3.2], "range_without_RPBE": [0.5, 0.4, 0.4]}}, "backward": {"rev-vdW-DF2_zero_point_change_to_the_top_eV": -0.02, "rev-vdW-DF2_prefactor_over_the_top_at_300_°C_per_s": "9.4e+11", "log10_rate_constant_per_s": {"rev-vdW-DF2": [6.6, 7.6, 8.2], "r²SCAN+rVV10": [7.0, 7.8, 8.5], "optB88-vdW": [6.3, 7.3, 8.0], "RPBE": [5.0, 6.2, 7.1], "range": [2.0, 1.6, 1.4], "range_without_RPBE": [0.7, 0.5, 0.5]}}}, "in_rev-vdW-DF2": {"apart": {"CH3NC(CH3)N*": "N to 1 Sc; C to 1 Sc; N to 2 Sc", "CH3CNCH3*": "C to 1 Sc; C to 2 Sc; N to 1 Sc", "N*": "N to 2 Sc and 2 Si"}, "along_the_path": {"before": {"eV_against_the_top_on_the_structures_mesh": -0.41, "parting_C6–N11_Å": 1.44, "bonded": "C to 1 Sc; N to 2 Sc; C to 2 Sc; N to 2 Sc and 1 Si"}, "top": {"eV_against_the_top_on_the_structures_mesh": 0.0, "parting_C6–N11_Å": 1.95, "bonded": "N to 1 Sc; C to 2 Sc; C to 1 Sc; N to 2 Sc and 1 Si"}, "after": {"eV_against_the_top_on_the_structures_mesh": -0.56, "parting_C6–N11_Å": 3.09, "bonded": "N to 1 Sc; C to 2 Sc; C to 1 Sc; N to 2 Sc and 1 Si"}}, "at_the_top": {"bonds_to_the_slab_Å": {"N5–Sc(s)": [2.05], "C6–Sc(s)": [2.39, 2.44], "C7–Sc(s)": [2.74], "N11–Si(s)": [1.78], "N11–Sc(s)": [2.15, 2.22]}, "own_bonds_Å": {"C1–N5": 1.45, "N5–C6": 1.35, "C6–C7": 1.51}, "bader_charge_e": -2.48, "bader_charges_e": {"C1": 0.35, "N5": -1.21, "C6": 0.17, "C7": -0.02, "N11": -1.69}, "work_function_eV": {"clean": 2.93, "with_it": 3.03}, "d_band_centre_of_the_bonded_atoms_when_clean_eV": 1.38, "largest_move_of_a_slab_atom_Å": 0.33, "wavenumbers_cm-1": "349i 79 128 134 147 197 209 260 270 319 352 481 579 635 847 943 1034 1052 1066 1141 1297 1339 1378 1392 1424 1437 1474 2748 2839 2905 2917 2966 2993", "structure_Å": "C1 0.00 0.00 3.29; H2 -0.53 -0.96 3.43; H3 -0.76 0.80 3.24; H4 0.61 0.19 4.19; N5 0.78 -0.04 2.08; C6 1.48 1.04 1.65; C7 2.23 1.89 2.65; H8 1.56 2.45 3.32; H9 2.90 1.25 3.26; H10 2.86 2.69 2.18; N11 0.24 2.33 0.88; Sc(s) 1.06 -0.81 0.19; Sc(s) 3.27 1.68 0.12; Si(s) 0.72 1.79 -0.75; Sc(s) -1.79 1.86 0.11; Sc(s) 0.47 4.31 0.08"}}, "run_times": ["a search for a fragment's poses with the learned potential PET-MAD (75 atoms): 690 s on 16 vCPUs (AMD EPYC).", "a search for a step's saddles with the learned potential PET-MAD (75 atoms): 1,134 s on 16 vCPUs (Intel Xeon).", "rev-vdW-DF2 search for a saddle and its ends in our DFT code, with the learned potential PET-MAD choosing the steps, 2 runs (75 atoms): 490 to 1,014 s each on 16 vCPUs (AMD EPYC, Intel Xeon).", "rev-vdW-DF2 relaxation of a slab in our DFT code (64 atoms): 66 s on 16 vCPUs (Intel Xeon).", "rev-vdW-DF2 single point on a slab in our DFT code, with a search for lower electronic states, 3 runs (64 to 75 atoms): 26 to 260 s each on 16 vCPUs (AMD EPYC, Intel Xeon).", "r²SCAN+rVV10 single point on a slab in our DFT code, with a search for lower electronic states, 2 runs (64 to 75 atoms): 97 to 99 s each on 16 vCPUs (AMD EPYC).", "optB88-vdW single point on a slab in our DFT code, with a search for lower electronic states, 2 runs (64 to 75 atoms): 34 to 107 s each on 16 vCPUs (AMD EPYC, Intel Xeon).", "RPBE single point on a slab in our DFT code, with a search for lower electronic states, 2 runs (64 to 75 atoms): 36 to 48 s each on 16 vCPUs (AMD EPYC, Intel Xeon).", "searches for saddles and their ends with a learned potential, and not DFT (75 atoms): 20 s on one shared H100.", "rev-vdW-DF2 force constants of an adsorbate by finite differences in our DFT code, 2 runs (75 atoms): 360 to 477 s each on 16 vCPUs (AMD EPYC)."]}